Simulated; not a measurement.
{"property": "core-level binding energies and their shifts (XPS)", "surface": "α-cristobalite SiO₂(101) with 4.9 single silanols per nm²", "species": "SiF2 (silicon difluoride), after a reaction on the surface. It has become F2HOSi (with OH from the slab, bonded to the surface's Si). Within the slab 1 Si–O bond opened.", "structure_from": "r²SCAN+rVV10 in our DFT code relaxed it, after a search with a learned potential. That search was for the whole adsorbate and met this product on the way, so other products may lie lower, and the barrier to it wasn't calculated. In that functional it lies at -1.88 eV from the clean slab and the free adsorbate.", "series": ["Core levels of the products of the adsorption of SiFx on α-cristobalite SiO₂(101) with 4.9 single silanols per nm², changing the number of F", "Core levels of the products of the adsorption of SiF2 on hydroxylated crystalline oxides, changing the oxide", "Core levels of the products of the adsorption of SiF2 on hydroxylated SiO₂, changing its form and face", "Core levels of the products of the adsorption of SiF2 on the metals, nitrides and oxides that meet in selective deposition, changing the surface"], "slab": "The slab was cut from the bulk crystal, with two sheets of tetrahedra. Its lowest layers are held at the bulk's places, and their cut bonds are capped with H. Its top was annealed with the learned potential PET-MAD-S 1.6, and r²SCAN+rVV10 then chose among several forms. Here its cell has 64 O, 33 Si, 16 H and 2 F in all, on 1.63 nm², which makes 0.61 of the added species per nm².", "definition": "A binding energy is the energy that takes one electron out of that atom's core shell, with the other electrons relaxed and the nuclei held, as in the main line of an X-ray photoelectron spectrum (XPS). It counts from the clean face's vacuum level, with the substrate's own lines held where they are on the clean face, as spectra are aligned in practice. A measured spectrum counts from the sample's Fermi level, and so lies several eV lower, so it's the distances between the lines here, the substrate's included, that compare with one. A shift is this line less the other, so that a positive one is a higher binding energy. Its initial-state part is the change in the depth of the shell's Kohn–Sham level without a hole, and its final-state part is the rest, which is negative where the hole is better screened. Satellites, multiplets and vibrations are left out.", "method": "Plane-wave PAW DFT in VASP 6.6.1, in r²SCAN, HSE06 and PBEsol, all on that one structure, with a cutoff of 450 eV, real-space projectors, Gaussian smearing of 0.05 eV, the Γ point, and the Coulomb kernel cut off across the vacuum. The PAW files are O, Si_GW, H and F. Each energy is the difference of two self-consistent total energies, with and without the hole (ΔSCF). The hole is spherical and has no spin, and the rest of the core is frozen. The runs have no spin. The electron leaves the slab. Our own classical correction turns the thin slab, with a hole in every cell, into a thick solid with one hole. It treats the hole as a charge in a layered dielectric (after Komsa and Pasquarello, Phys. Rev. Lett. 110, 095505, 2013), whose permittivity is the slab's own answer to a field in r²SCAN. With a hole the bands' fillings are held, with few or no empty bands, so VASP's warnings of too few bands and of their order are expected. The energy is minimised until a step gains under 3 meV, or for at most 16 steps (twice, if those still gain over 30), in PBEsol from the ground state's orbitals, and then in each other functional from the last one's. That aims at the state which grows out of the ground state, though where the hole pulls an empty level down, electrons can drift into it. Charges are Bader's, from critic2, and count the hole's own. They're only a rough guide to a shift, since a hole makes its atom's basin swell, and the border between two atoms of one element moves easily. So a species' gain of Bader electrons overstates what the hole draws from the slab, most of all where its atom is bonded to the surface. A bond here is a distance within about 0.4 Å of the sum of two covalent radii.", "scale": "The calculation gives only differences, so each functional is made to match one measured line of each element, which no shift depends on: Si 2p3/2 at 107.1 eV in SiH4 gas (our estimate from the 107.3 eV that Ozaki et al., 2016 give for Si 2p, which we take for the doublet's centre); F 1s at 694.31 eV in HF gas (as given by Beach, 1985); O 1s at 539.9 eV in H2O gas (as given by Ozaki et al., 2016).", "known_errors": "Our lab check was on OH, water and small molecules on oxides, half of them on TiO₂. r²SCAN missed 14 measured shifts between two lines of one element in one sample by 0.30 eV on average, or 11% of their mean size (HSE06 by 0.31 eV and PBEsol by 0.29 eV), and by 1.1 at most, and had the right sign in 14 of the 14 of 0.2 eV or more. It missed 4 distances between lines of unlike elements by 0.34 eV on average, or 0.16% (HSE06 by 0.26 eV and PBEsol by 0.53 eV), and by 0.5 at most. That met our own marks. It had no case like this one, with such a species on this sort of substrate, so these values' errors may be larger. On the molecules by which we chose the PAW files, r²SCAN's shifts differed on average from those of all-electron PySCF, whose whole core relaxes, by 0.18 eV for Si (7%; 6 molecules; 0.11 eV in the final-state part alone), 0.03 eV for F (3%; 8 molecules; 0.01 eV in the final-state part alone) and 0.03 eV for O (2%; 8 molecules; 0.05 eV in the final-state part alone). In tests on a few insulators and semiconductors, a line moved by 0.03 eV on average and 0.16 at most with the holes twice as far apart, at the same coverage (21 holes, in PBEsol); by 0.03 eV on average and 0.10 at most with a thicker slab (9 holes, in PBEsol); by 0.01 eV on average and 0.08 at most with a finer k-mesh (15 holes, in PBEsol); by 0.03 eV on average and 0.13 at most with a cutoff of 600 eV and exact projectors (9 holes, in r²SCAN). Between our thin slabs of one compound, the distance of the substrate's own lines from each other varies by up to about 0.4 eV (0.7 in SrTiO₃). No shift of a surface species from a free molecule was checked against measurements, and such a one also has the error of the face's vacuum level. The lines are for this coverage, and include the field of the species in the other cells. In three PBEsol tests outside metals, a quarter of the coverage moved a line by 0.14 to 0.37 eV, or 14 to 27% of the species' change to the vacuum level. A line also depends on its structure: bonds 0.02 Å shorter moved one molecule's Hf 4f by 0.22 eV.", "substrate": {"about": "Its own lines are of a hole on one atom near the clean slab's middle, which is only 4 Å under its outermost atoms, moved by their initial-state shifts to the mean of that element's atoms there.", "binding_energy_eV": {"Si 2p3/2": {"r²SCAN": 108.64, "HSE06": 108.69, "PBEsol": 108.4}, "O 1s": {"r²SCAN": 537.97, "HSE06": 537.95, "PBEsol": 537.94}}, "electronic_permittivity_in_the_slab's_middle_in_r²SCAN": 2.2, "change_of_the_vacuum_level_from_the_clean_face's_in_r²SCAN_eV": 0.13}, "lines": [{"line": "Si 2p3/2", "atom": "Si1", "which_is": "Si in F2Si, bonded to 2 F, and to O and Si of the surface", "atoms_like_it_with_itself": 1, "bond_lengths_ang": {"F": [1.58, 1.59], "surface O": [1.62], "surface Si": [2.34]}, "height_over_the_clean_face's_outermost_heavy_atom_ang": 0.5, "binding_energy_eV": {"r²SCAN": 108.59, "HSE06": 108.71, "PBEsol": 108.42}, "shifts": [{"from": "the substrate's own line", "eV": {"r²SCAN": -0.05, "HSE06": 0.02, "PBEsol": 0.02}, "initial-state_part_in_r²SCAN_eV": -0.12, "final-state_part_in_r²SCAN_eV": 0.07}, {"from": "free SiF2's Si bonded to 2 F", "eV": {"r²SCAN": -1.61, "HSE06": -1.64, "PBEsol": -1.77}, "initial-state_part_in_r²SCAN_eV": 0.09, "final-state_part_in_r²SCAN_eV": -1.7}], "in_r²SCAN": {"bader_charge_without_and_with_the_hole_e": [2.29, 2.2], "species'_gain_of_bader_electrons_with_the_hole": 0.83, "correction_for_the_hole's_images_already_included_eV": 2.08}}, {"line": "F 1s", "atom": "F2", "which_is": "F in F2Si, bonded to Si", "atoms_like_it_with_itself": 2, "bond_lengths_ang": {"Si": [1.58]}, "height_over_the_clean_face's_outermost_heavy_atom_ang": 1.5, "binding_energy_eV": {"r²SCAN": 692.42, "HSE06": 692.38, "PBEsol": 692.34}, "shifts": [{"from": "free SiF2's F bonded to Si", "eV": {"r²SCAN": -0.8, "HSE06": -0.74, "PBEsol": -0.88}, "initial-state_part_in_r²SCAN_eV": -0.1, "final-state_part_in_r²SCAN_eV": -0.7}], "in_r²SCAN": {"bader_charge_without_and_with_the_hole_e": [-0.84, -0.01], "species'_gain_of_bader_electrons_with_the_hole": 0.55, "range_of_the_like_atoms'_initial-state_shifts_from_this_one_eV": [0.0, 0.13], "correction_for_the_hole's_images_already_included_eV": 2.16}}, {"line": "Si 2p3/2", "atom": "Si3", "which_is": "surface Si bonded to 3 O, and to Si of the species", "atoms_like_it_with_itself": 1, "bond_lengths_ang": {"O": [1.62, 1.62, 1.63], "species Si": [2.34]}, "height_over_the_clean_face's_outermost_heavy_atom_ang": -1.7, "binding_energy_eV": {"r²SCAN": 108.06, "HSE06": 108.16, "PBEsol": 107.9}, "shifts": [{"from": "the substrate's own line", "eV": {"r²SCAN": -0.58, "HSE06": -0.53, "PBEsol": -0.5}, "initial-state_part_in_r²SCAN_eV": -0.25, "final-state_part_in_r²SCAN_eV": -0.33}], "in_r²SCAN": {"bader_charge_without_and_with_the_hole_e": [2.6, 2.2], "correction_for_the_hole's_images_already_included_eV": 1.93}}, {"line": "O 1s", "atom": "O4", "which_is": "surface O bonded to H, and to Si of the species", "atoms_like_it_with_itself": 1, "bond_lengths_ang": {"H": [0.98], "species Si": [1.62]}, "hydrogen_bonds": ["donated to O, 1.81 Å from the H", "accepted from O, 1.89 Å from the H"], "height_over_the_clean_face's_outermost_heavy_atom_ang": 0.9, "binding_energy_eV": {"r²SCAN": 538.48, "HSE06": 538.48, "PBEsol": 538.44}, "shifts": [{"from": "the substrate's own line", "eV": {"r²SCAN": 0.51, "HSE06": 0.53, "PBEsol": 0.5}, "initial-state_part_in_r²SCAN_eV": 0.21, "final-state_part_in_r²SCAN_eV": 0.3}], "in_r²SCAN": {"bader_charge_without_and_with_the_hole_e": [-1.48, -0.87], "correction_for_the_hole's_images_already_included_eV": 2.11}}], "agreement_of_the_functionals": {"shifts_whose_sign_they_agree_on": 4, "shifts_whose_sign_they_disagree_on": 0, "other_shifts_within_0.1_eV_of_zero_in_one_or_more": 1, "their_mean_span": "0.10 eV, or 14% of the shifts' mean size"}, "clean_face's_top_atoms'_binding_energies_in_r²SCAN_eV": ["O bonded to H and Si, 0.3 Å deep: 538.52", "Si bonded to 4 O, 1.4 Å deep: 108.74", "O bonded to 2 Si, 1.3 Å deep: 538.13", "Si bonded to 4 O, 1.8 Å deep: 108.64", "O bonded to 2 Si, 1.9 Å deep: 538.04", "Si bonded to 4 O, 2.3 Å deep: 108.73", "O bonded to 2 Si, 2.9 Å deep: 537.98", "Si bonded to 4 O, 2.9 Å deep: 108.63"], "structure": {"about": "In Å, with z along the outward normal. The atoms with lines are numbered, and the rest of the species and the slab's nearest atoms follow.", "cell_ang": [[12.857, 0.0, 0.0], [-2.052, 12.692, 0.0], [0.0, 0.0, 20.0]], "atoms": ["Si1 0.00 0.00 0.00", "F2 0.11 -1.25 0.96", "Si3 0.03 -0.74 -2.22", "O4 1.11 1.12 0.39", "F -1.39 0.70 0.31", "H 2.05 0.89 0.23", "O -1.46 -1.17 -2.68", "O 0.93 -2.08 -2.35", "O 0.65 0.40 -3.21", "H 0.45 2.84 -0.02", "H -2.56 2.87 -0.33", "O 3.63 0.32 -0.43", "O -0.13 3.53 -0.39", "Si -2.93 -0.50 -2.80", "Si 0.82 -3.65 -2.75", "O -2.75 1.05 -2.41", "Si 1.44 1.81 -3.32", "O 2.66 1.87 -2.26", "O -3.38 3.08 -0.79", "H 3.94 -0.57 -0.25"]}, "run_times": ["the ground state of a slab in VASP, in PBEsol and then r²SCAN and then HSE06, with its answer to a field (115 atoms): 931 s on 16 vCPUs (AMD EPYC).", "a core hole of a slab in VASP, in PBEsol and then r²SCAN and then HSE06, 4 runs (115 atoms): 603 to 861 s each on 16 vCPUs (AMD EPYC)."]}